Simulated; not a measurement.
{"formula": "Si", "crystal": "Si", "space_group": "Fd-3m", "property": "how much a point defect lowers the lattice thermal conductivity", "of": {"defect": "Au on Si's site", "site": "8a (0.125, 0.125, 0.125)", "charge": 0, "unpaired_electrons": 1, "masses_amu": {"Au": 197.0, "Si": 28.1}, "1e20_per_cm3_as_percent_of_the_atoms": 0.2}, "method": {"programs": "VASP 6.6.1, with our own scripts for the relaxations and force constants", "steps": ["The defect's spin and starting structure were taken from a separate search of ours in VASP, among several structures. By that search's energies in r²SCAN, set against HSE06's band edges, this is its stable charge for Fermi levels from 0.41 to 0.82 eV above the valence-band top, in a gap of 1.14 eV.", "The aim was to relax it in r²SCAN in supercells of 64 and 216 sites, and in HSE06 and PBEsol in 64, and to take its force constants from moving the nearby atoms by ±0.02 Å, for its scattering of phonons. The runs have a cutoff of 420 eV and one k-point, away from Γ, but for r²SCAN's relaxation in the small supercell, which has 4 symmetric ones."], "sites_in_the_supercells": {"small": 64, "large": 216}}, "no_result": "Relaxed in r²SCAN, in the small supercell with 4 symmetric k-points, its highest filled level lies only 0.07 eV below the lowest empty one of that spin. Its vibrations would then mix those levels, which force constants don't describe.", "structure": {"host": {"cell_in_Å": {"r²SCAN": {"a": 5.44}, "HSE06": {"a": 5.432}, "PBEsol": {"a": 5.436}}, "sites_in_r²SCAN": [["Si", "8a", 0.125, 0.125, 0.125]], "origin_choice": 2, "starting_structure": "a measured one from the Crystallography Open Database"}}, "run_times": ["r²SCAN relaxation in VASP (64 atoms): 607 s on 32 vCPUs (Intel Xeon)."]}